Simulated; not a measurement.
{"formula": "Ba2MgPt4Ga3", "space_group": "P-4m2", "property": "relaxed structure and formation energy", "method": {"name": "r²SCAN", "program": "our DFT code", "known_error": "On alloys and other crystals with few anions or none in our tests, it missed measured formation enthalpies by 0.05 eV per atom and volumes by 1.5% on average. Its competing phases and elements may have used any of our builds. Put on one zero, their energies agreed within 0.13 meV per atom in nine of ten, but about one magnetic run in fifty ended in another state."}, "notes": ["A learned potential took the relaxation's first steps, and DFT finished it. No distortion of lower symmetry was looked for, except any that an order of spins or orbitals brings, so the crystal may be unstable against one.", "The values with spin–orbit coupling rest on a further run, with no atom moved. All the others leave it out. In our tests on six compounds, our DFT code and VASP differed by 0.01 eV per atom on average in the coupling's effect on the formation energy.", "The hull is built from a list of measured and predicted phases of these elements, in the same method. Most of those were relaxed by a learned potential and then loosely by DFT, which in a few left the potential's cell as it was.", "In our tests the cohesive energies of 22 transition metals missed by 0.4 eV per atom on average, and a compound carries its elements' errors in proportion.", "The states at the Fermi level are averaged over about 0.1 eV.", "A label such as Pt1 counts that element's sites, in the structure's order.", "The formation energy is relative to bcc Ba, hcp Mg, fcc Pt and α-Ga.", "Our list of phases has no other structure of this formula, so none was compared."], "structure": {"cell": {"a": 4.465, "c": 10.692}, "sites": [["Ba", "2g", 0, 0.5, 0.2568], ["Mg", "1a", 0, 0, 0], ["Pt", "1c", 0.5, 0.5, 0.5], ["Pt", "1d", 0, 0, 0.5], ["Pt", "2g", 0, 0.5, 0.8649], ["Ga", "1b", 0.5, 0.5, 0], ["Ga", "2g", 0, 0.5, 0.6166]], "relaxed_in": "r²SCAN", "before_relaxation": {"source": "a calculated one from the Alexandria database", "space_group": "P-4m2", "cell": {"a": 4.522, "c": 10.697}, "sites": [["Ba", "2g", 0, 0.5, 0.2576], ["Mg", "1a", 0, 0, 0], ["Pt", "1c", 0.5, 0.5, 0.5], ["Pt", "1d", 0, 0, 0.5], ["Pt", "2g", 0, 0.5, 0.8658], ["Ga", "1b", 0.5, 0.5, 0], ["Ga", "2g", 0, 0.5, 0.6178]]}}, "values": {"formation_energy_eV_per_atom": -0.865, "energy_above_hull_meV_per_atom": 53, "cohesive_energy_eV_per_atom": 4.57, "band_gap_eV": 0.0, "states_at_fermi_level_per_eV_per_atom": 0.47, "unenhanced_sommerfeld_coefficient_mJ_per_K2_per_mol_of_atoms": 1.1, "density_g_per_cm3": 10.04, "volume_Å3_per_atom": 21.32, "magnetic_order": "none", "formation_energy_with_spin_orbit_eV_per_atom": -0.833, "band_gap_with_spin_orbit_eV": 0.0, "states_at_fermi_level_with_spin_orbit_per_eV_per_atom": 0.49, "dimensions_of_bonding": 3, "is_polar": false, "nearest_neighbours_Å": {"Pt–Ga": 2.56, "Mg–Pt": 2.66, "Ba–Pt": 3.41}, "neighbours": {"Ba": "8 Pt (4 at 3.41 and 4 at 3.43 Å), 6 Ga (4 at 3.44 and 2 at 3.54 Å) and 2 Mg at 3.54 Å", "Mg": "4 Pt at 2.66 Å, 4 Ga at 3.16 Å and 4 Ba at 3.54 Å [distorted cuboctahedron]", "Pt1 and Pt2": "4 Ga at 2.56 Å, 4 Pt at 3.16 Å and 4 Ba at 3.43 Å", "Pt3": "3 Ga (1 at 2.65 and 2 at 2.66 Å), 2 Mg at 2.66 Å and 4 Ba at 3.41 Å", "Ga1": "4 Pt at 2.66 Å, 4 Mg at 3.16 Å and 4 Ba at 3.54 Å [distorted cuboctahedron]", "Ga2": "5 Pt (4 at 2.56 and 1 at 2.65 Å) and 4 Ba at 3.44 Å"}, "lowest_mixture_of_other_formulas": [{"formula": "BaPt2Ga2", "space_group": "P2_1/c", "share_of_atoms": 0.5, "formation_energy_eV_per_atom": -0.92, "structure_is_from": "the Materials Project"}, {"formula": "BaPtGa", "space_group": "P2_13", "share_of_atoms": 0.3, "formation_energy_eV_per_atom": -0.92, "structure_is_from": "OQMD"}, {"formula": "MgPt", "space_group": "P4/mmm", "share_of_atoms": 0.2, "formation_energy_eV_per_atom": -0.912, "structure_is_by_analogy": true}], "energy_above_that_mixture_meV_per_atom": 53}, "notes_on_the_results": {"notes": ["No lower state came from starting with parallel spins."]}, "run_times": {"relaxation_and_ground_state": ["The learned potential PET-MAD, first guess at the structure, which DFT may not use (10 atoms): 11 s on 4 vCPUs (AMD EPYC).", "Our DFT code, r²SCAN single point, 5 runs (10 atoms): from 15 s (144 k-points, light settings) to 26 s (384 k-points) on 4 vCPUs (AMD EPYC), summing to 1.7 min.", "Our DFT code, r²SCAN relaxation (10 atoms, 196 k-points, 4 steps): 11 s on 16 vCPUs (AMD EPYC).", "Our DFT code, r²SCAN single point with band energies (10 atoms, 200 k-points, bands at 121 k-points): 29 s on 16 vCPUs (Intel Xeon).", "Our DFT code, r²SCAN single point with density of states (10 atoms, 147 k-points, 1,176-point k-mesh for the density of states): 16 s on 16 vCPUs (AMD EPYC).", "Our DFT code, r²SCAN+SOC single point with density of states (10 atoms, 147 k-points, 1,176-point k-mesh for the density of states): 48 s on 16 vCPUs (AMD EPYC).", "Together these used 35 vCPU-minutes."]}}